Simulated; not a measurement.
{"formula": "PbTiO3", "space_group": "P4mm", "property": "relaxed structure and ground state", "method": {"name": "HSEsol", "program": "dft", "in_general": "The crystal is relaxed with density functional theory in a plane-wave PAW code, using HSEsol, a hybrid of PBEsol with a quarter of exact exchange at short range, with spin. DFT starts from a learned potential's guess (PET-MAD or PET-OMat) where that lies near the starting structure, and from the starting structure too where the guess goes far. A few collinear magnetic orders are tried wherever a moment survives, and the relaxation keeps the starting symmetry unless such an order lowers it. All this is at 0 K, for perfectly ordered crystals, without zero-point energy, spin–orbit coupling, a Hubbard U or long-range dispersion forces. Here r²SCAN relaxes each crystal first and searches its magnetic orders. HSEsol then relaxes it again on a coarser k-mesh, and its energy is corrected to the usual mesh by the change that r²SCAN shows between the two. In HSE06, where we tested it, that leaves an error of about 2 meV per atom in an insulator, and up to 20 in a metal. Where both functionals give a crystal no moments and a gap of over 0.15 eV, and r²SCAN shows that the coarser mesh displaces its structure, that is corrected in the same way.", "caveats": ["Spin–orbit coupling, which is left out, may narrow this gap. In our tests on 186 insulators with lead, pooled over methods from PBE and r²SCAN to hybrids and G₀W₀, it took 0.3 eV off the gap in the median, and up to 1.4.", "HSEsol keeps HSE06's screening length, which HSE06's authors chose partly by its agreement with 13 solids' measured band gaps, and this crystal may have been among them."]}, "values": {"volume_Å3_per_atom": 12.66, "density_g_per_cm3": 7.95, "formation_energy_eV_per_atom": -2.447, "band_gap_eV": 2.92, "least_direct_gap_eV": 3.92, "magnetic_order": "none"}, "structure": {"cell": {"a": 3.818, "c": 4.343}, "sites": [["Pb", "1a", 0, 0, 0], ["Ti", "1b", 0.5, 0.5, 0.4545], ["O", "1b", 0.5, 0.5, 0.8527], ["O", "2c", 0.5, 0, 0.3566]], "relaxed_in": "HSEsol", "starting_structure": "a measured one from the Crystallography Open Database", "before_relaxation": {"space_group": "P4mm", "cell": {"a": 3.899, "c": 4.15}, "sites": [["Pb", "1a", 0, 0, 0], ["Ti", "1b", 0.5, 0.5, 0.4618], ["O", "1b", 0.5, 0.5, 0.887], ["O", "2c", 0.5, 0, 0.385]]}}, "measured": ["Measured at 298 K: a = 3.899 Å and c = 4.150 Å (Yoshiasa et al., Acta Crystallographica B, 2016; COD 2107521). The relaxed volume is 0.3% larger. In the measured cell, the relaxed fractional coordinates put every atom within 0.09 Å of its measured place."], "notes_on_the_results": {"notes": ["Relaxed PbTiO₃: space group P4mm, 5 atoms in the primitive cell, 12.66 Å³ per atom, 7.95 g/cm³", "Neighbours: Pb has 8 O (4 at 2.46 and 4 at 2.77 Å). Ti has 5 O (1 at 1.73 and 4 at 1.96 Å) [TiO₅ square pyramid; 1 more O at 2.61 Å]. O1 has 1 Ti at 1.73 Å and 4 Pb at 2.77 Å. O2 has 2 Ti at 1.96 Å (155° apart) and 2 Pb at 2.46 Å. The shortest Pb–Ti distance is 3.34 Å, Pb–Pb 3.82 Å and Ti–Ti 3.82 Å.", "Formation energy: −2.447 eV per atom, from fcc Pb (space group Fm-3m), ω-Ti (space group P6/mmm, ferrimagnetic in the lowest state that our search found in HSEsol, unlike the real metal; HSEsol puts this form 27 meV per atom lower than hcp Ti) and O₂ molecules.", "Magnetism: no moments.", "r²SCAN had relaxed the crystal to 13.24 Å³ per atom.", "Band gap (HSEsol): 2.92 eV, indirect, from X to Z. The least direct gap is 3.92 eV, at X. Spin–orbit coupling, which is left out, may narrow this gap. In our tests on 186 insulators with lead, pooled over methods from PBE and r²SCAN to hybrids and G₀W₀, it took 0.3 eV off the gap in the median, and up to 1.4. On this structure r²SCAN's gap is 2.08 eV, and its least direct gap is 2.97 eV."]}, "run_times": {"this_calculation": ["r²SCAN single point, 3 runs (5 atoms): from 3 s (5×5×5 k-mesh) to 6 s (150 k-points, spin-polarised) on 4 vCPUs, summing to 14 s.", "r²SCAN relaxation, 3 runs (5 atoms): from 5 s (150 k-points, 2 steps) to 8 s (588 k-points, 2 steps) on 4 vCPUs (Intel Xeon), summing to 21 s.", "HSEsol relaxation (5 atoms, 5×5×5 k-mesh, 11 steps): 92 s on 16 vCPUs (AMD EPYC).", "r²SCAN single point with band energies, 2 runs (5 atoms, 150 k-points): 3 s (bands at 7 k-points) and 8 s (bands at 91 k-points) on 4 vCPUs (AMD EPYC).", "HSEsol single point with band energies (5 atoms, 216 k-points, bands at 1 k-point): 41 s on 16 vCPUs (Intel Xeon).", "Together these used 39 vCPU-minutes."]}}